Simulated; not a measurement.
{"formula": "TaIrGa", "space_group": "P-6m2", "property": "optical response and colour of a metal", "method": {"name": "r²SCAN", "program": "dft", "known_error": "In our tests on 21 metals, its reflectance near 633 nm missed the measured one by 4 percentage points in the median, but by 19 to 28 in copper, TiN and AuAl₂, and in an earlier test by 38 in VN."}, "notes": ["The spectrum is that of independent particles, without local fields or spin–orbit coupling. The free electrons' damping isn't calculated, but taken as 0.1 eV. The transitions between bands are smeared by 0.1 eV, and their lifetimes, which would smooth peaks and dips, are left out.", "A reflectance is a flat surface's at normal incidence, and the colour is that of its mirror reflection in daylight. They and ε are means over polarisations. The film is free-standing and has that mean ε, and the sunlight is AM1.5G. The sphere is far smaller than the wavelength, and a value for a range is a mean over photon energy.", "The lowest plasmon is taken as the first energy at which ε₁ rises through zero with an ε₂ under 2, or under 5 if that zero is sharp. The strongest peak of energy loss can lie far higher. Over 8 eV ε₁ often grazes zero, so the plasmon can be many eV wide, and another zero could have counted. Its energy hasn't been tested against measurement."], "structure": {"cell": {"a": 4.321, "c": 2.845}, "sites": [["Ta", "1a", 0, 0, 0], ["Ir", "1d", "1/3", "2/3", 0.5], ["Ga", "1f", "2/3", "1/3", 0.5]], "relaxed_in": "r²SCAN", "starting_structure": "a calculated one from the Alexandria database"}, "values": {"unscreened_plasma_energy_of_free_electrons_eV": 5.96, "least_unscreened_plasma_energy_over_polarisations_eV": 4.95, "polarisation_of_plasmon_and_onset": "along c", "lowest_plasmon_eV": 13.84, "interband_onset_eV": null, "reflectance_percent": {"450 nm": 59, "550 nm": 48, "633 nm": 43, "650 nm": 43}, "permittivity_at_633_nm": {"ε1": 17, "ε2": 10}, "interband_ε2": {"0.5 eV": 19, "0.75 eV": 9.1, "1 eV": 3.3, "1.25 eV": 3.8, "1.5 eV": 8.7, "2 eV": 10, "3 eV": 22, "5 eV": 13}, "colour_CIELAB": {"L*": 75, "a*": -2, "b*": -9, "C*": 9}, "sunlight_absorbed_by_an_opaque_piece_percent": 47, "daylight_through_a_10_nm_film_percent": 21, "width_of_hyperbolic_range_eV": 0.0, "absorption_of_a_small_sphere_in_water_um2_per_um3": {"400 to 700 nm": 8.2, "700 to 1350 nm": 7.2}, "mean_interband_ε2_from_800_to_2500_nm": 7.9}, "ground_state": {"method": "r²SCAN", "program": "dft", "energy_above_hull_meV_per_atom": 28, "magnetic_order": "none"}, "notes_on_the_results": {"notes": ["The free electrons' plasma energy is 5.96 eV (5.0 across c and 7.6 along c). The plasmon is given for light polarised along c, where the crystal conducts best. That polarisation's ε₁ first rises through zero at 1.36 eV, but with an ε₂ of 15 that is too damped to count as a plasmon. The lowest zero that is sharp, or has little loss, is the plasmon at 13.84 eV.", "Up to 8 eV, the mean ε₂ of the transitions between bands has local peaks of 20 at 0.6 eV and 33 at 2.6 eV. For light polarised along c, the ε₂ of the transitions between bands is already over 1 at 0.3 eV, the lowest energy that is looked at, so no onset is given. A clear window, in which it stays under 1 just above the plasmon, is looked for only where the plasmon lies under 5 eV.", "At 633 nm, depending on the polarisation, it reflects 46% across c and 37% along c, a contrast of 9 points.", "Between 0.5 and 5 eV, a small sphere of it in water absorbs with its most prominent peak at 1.08 eV, where its cross-section for each volume is 14 μm² per μm³ and ε is −2.8 + 5.7i for the polarisation that absorbs most. By 5 eV that cross-section has risen further, to 36. The sphere's plasmon needs ε₁ near −3.5 and a small ε₂.", "From 4.94 eV to 5.76 eV, ε₁ is negative for one polarisation and positive for another, and that is the widest of several such stretches. But to count as hyperbolic it has to be larger in size than ε₂ in both, and no such range is 0.05 eV wide. Within that stretch it comes nearest at 5.67 eV, where ε is −1.6 + 15i across c and 1.7 + 15i along c.", "The remaining notes are on the crystal's structure and ground state.", "The crystal lies 28 meV per atom above another structure of this formula, one from OQMD in space group P-62m."]}, "run_times": {"this_property": ["r²SCAN single point with independent-particle optics (3 atoms, 1,500 k-points, 47 bands, k·p interpolation between the k-points): 27 s on 4 vCPUs (AMD EPYC)."]}}